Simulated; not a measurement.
{"formula": "Pd3Pt3In2", "space_group": "Pmmm", "property": "electric field gradients and quadrupole couplings", "method": {"name": "r²SCAN", "program": "our DFT code", "known_error": "These runs use's own PAW data, which differ from the ground state's."}, "notes": ["The gradients are for atoms at rest. Vzz is the tensor's principal value of largest size. A coupling is the size of eQVzz/h, for the isotope's tabulated quadrupole moment Q (Stone, IAEA, INDC(NDS)-0833, 2021). A site's number counts its element's sites in the structure's order.", "Spin–orbit coupling is left out, which can move the gradients at and beside Pt and In. In our tests it moved some heavy elements' by next to nothing, and Bi's in Bi₂Se₃ by over half."], "caution": "Some of these results are doubtful; see the notes after them.", "structure": {"cell": {"a": 4.001, "b": 4.049, "c": 7.937}, "sites": [["Pd", "1a", 0, 0, 0], ["Pd", "1c", 0, 0, 0.5], ["Pd", "1f", 0.5, 0.5, 0], ["Pt", "1h", 0.5, 0.5, 0.5], ["Pt", "2r", 0, 0.5, 0.2507], ["In", "2s", 0.5, 0, 0.2478]], "relaxed_in": "r²SCAN", "starting_structure": "a calculated one from the Alexandria database"}, "values": {"sites": {"Pd1": {"Vzz_1e21_V_per_m2": -4.47, "asymmetry": 0.48, "isotope": "105Pd", "quadrupole_coupling_size_MHz": 71.3, "highest_NQR_line_MHz": 20.5}, "Pd2": {"Vzz_1e21_V_per_m2": -4.13, "asymmetry": 0.19, "isotope": "105Pd", "quadrupole_coupling_size_MHz": 65.9, "highest_NQR_line_MHz": 19.6}, "Pd3": {"Vzz_1e21_V_per_m2": -4.41, "asymmetry": 0.81, "isotope": "105Pd", "quadrupole_coupling_size_MHz": 70.4, "highest_NQR_line_MHz": 19.2}, "Pt1": {"Vzz_1e21_V_per_m2": -9.17, "asymmetry": 0.0, "Vzz_axis": "along a"}, "Pt2": {"Vzz_1e21_V_per_m2": -8.95, "asymmetry": 0.07, "Vzz_axis": "along c"}, "In": {"Vzz_1e21_V_per_m2": -1.05, "asymmetry": 0.95, "isotope": "115In", "quadrupole_coupling_size_MHz": 19.6, "highest_NQR_line_MHz": 3.01}}}, "ground_state": {"method": "r²SCAN", "program": "our DFT code", "energy_above_hull_meV_per_atom": 10, "magnetic_order": "none"}, "notes_on_the_results": {"notes": ["By Löwdin's projections in our DFT code, Pt1's d orbitals hold 9.05 electrons, and dxy + dx²−y² − (dxz + dyz)/2 − dz² is +0.03, with z along the axis of Vzz; Pt2's d orbitals hold 9.07 electrons, and dxy + dx²−y² − (dxz + dyz)/2 − dz² is +0.01, with z along the axis of Vzz. These counts move charge from anions to cations, so they compare only between sites with like neighbours, and to about 0.03 electron. A positive imbalance makes Vzz more positive, but uneven p orbitals, which aren't counted, often outweigh it.", "The gradient at Pd1, Pd2, Pd3, Pt1 and Pt2 is what is left of large parts that cancel. In our repeats of gradients over 0.3 × 10²¹ V/m² that passed our other checks, our DFT code's and VASP's sizes differed by over a quarter at 3 of 36 sites of Pd.", "At Pd1, Pd2, Pd3 and In, a coarser mesh of k-points may change the gradient by up to a quarter, or by 0.04 × 10²¹ V/m² where it is small.", "We haven't compared a gradient at Pt1 and Pt2 with measurement, so the known error doesn't cover it.", "Where the asymmetry is near 1, Vzz's sign and axis say little."]}, "run_times": {"this_property": ["Our DFT code, r²SCAN single point with electric field gradients (8 atoms, 3,150 k-points): 1.9 min on 4 vCPUs (Intel Xeon).", "Our DFT code, r²SCAN single point with electric field gradients on a coarser k-mesh as a check (8 atoms, 1,452 k-points): 36 s on 4 vCPUs (Intel Xeon).", "Our DFT code, r²SCAN single point (8 atoms, 700 k-points): 35 s on 4 vCPUs (AMD EPYC).", "Together these used 12 vCPU-minutes."]}}